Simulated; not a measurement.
{"formula": "Cs3Rb2ReO6", "space_group": "C2/m", "property": "refractive index and optical absorption", "method": {"name": "r²SCAN by independent particles, moved to HSE06's gap, without excitons, local fields, phonons or spin–orbit coupling", "program": "dft", "known_error": "In our tests on 54 crystals with direct gaps over 1.2 eV, it missed the refractive index measured below the gap by 3% on average, while Abbe numbers were about a quarter too high, and absorption near the edge was often only half the measured."}, "notes": ["If p, d or f levels of Re form a band edge, spin–orbit coupling mixes them, which can brighten a weak or forbidden transition, though not one that parity forbids.", "The onsets share the error of HSE06's gap. In our tests on 25 oxides of early transition metals to which it gave 2 to 4 eV, HSE06 missed the measured gap, mostly an edge of absorption, by 0.4 eV on average, and was usually too wide.", "Coordinates of k are in the reciprocal axes of the conventional cell.", "The remaining notes are on the crystal's structure and ground state.", "The gap in r²SCAN is typically 20 to 30% too narrow, by our tests."], "values": {"refractive_index_at_long_wavelengths": 1.97, "electronic_permittivity": 3.89, "refractive_index_at_589_nm": 2.05, "refractive_index_at_589_nm_by_polarisation": {"at 4° from a": 2.02, "along b": 2.03, "nearly perpendicular to the ab plane": 2.09}, "birefringence_at_long_wavelengths": 0.05, "birefringence_at_589_nm": 0.063, "abbe_number": 16, "onset_of_direct_absorption_at_1_per_μm_eV": 3.92, "onset_above_band_gap_eV": 0.33, "onset_of_direct_absorption_at_10_per_μm_eV": 4.13, "direct_absorption_at_589_nm_per_μm": 0, "efficiency_of_an_ideal_solar_cell_0.5_μm_thick_by_direct_absorption_percent": 0.1}, "structure": {"cell": {"a": 6.706, "b": 11.617, "c": 6.676, "beta": 108.83}, "sites": [["Cs", "2a", 0, 0, 0], ["Cs", "4g", 0, 0.3321, 0], ["Rb", "4h", 0, 0.1667, 0.5], ["Re", "2d", 0, 0.5, 0.5], ["O", "4i", 0.3284, 0, 0.6792], ["O", "8j", 0.1734, 0.3846, 0.671]], "relaxed_in": "r²SCAN", "starting_structure": "a calculated one from the Open Quantum Materials Database"}, "ground_state": {"method": "r²SCAN", "program": "dft", "energy_above_hull_meV_per_atom": 0, "magnetic_order": "none"}, "notes_on_the_results": {"notes": ["Every transition is moved up by 0.93 eV, which makes the least direct gap 3.62 eV, as in HSE06. The band gap in HSE06 is 3.59 eV, and without phonons nothing is absorbed between the two.", "The transition across r²SCAN's least direct gap, at the zone-boundary point k = (0, 1, 0), is forbidden or nearly so: its Kane energy 2|p|²/m is under 0.01 eV. The first transition at that point whose mean Kane energy is 1 eV or more lies 0.77 eV higher.", "The polarisations' onsets lie close together: their spread, from where one reaches 1 per μm to where all do, is 0.07 eV.", "Up to 11 eV, the mean ε₂, smoothed by 0.1 eV, has peaks of 9.3 at 4.7 eV, 2.3 at 6.2 eV and 2.4 at 9.5 eV."]}, "run_times": {"this_property": ["HSE06 single point with band energies (12 atoms, 36 k-points, bands at 5 k-points): 24 s on 16 vCPUs (Intel Xeon).", "r²SCAN single point with independent-particle optics (12 atoms, 80 k-points, 101 bands, k·p interpolation between the k-points): 34 s on 4 vCPUs (AMD EPYC).", "r²SCAN single point with independent-particle optics (12 atoms, 80 k-points, 1 k-point for the optics, 28 empty bands): 11 s on 4 vCPUs (AMD EPYC).", "Together these used 9.4 vCPU-minutes."]}}